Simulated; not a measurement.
{"material": "In(101) on Y₂SiO₅(001) (X2 oxyorthosilicate structure)", "family": "metal films on oxides and halides", "design": {"metal": "In(101)", "substrate": "Y2SiO5(001)"}, "interface": "In(101) on Y₂SiO₅(001) (X2 oxyorthosilicate structure)", "metal_structure": "body-centred tetragonal", "model": "A clean film on a clean face, at 0 K. It is strained to a common cell with at least six of its atoms to a layer, and never to a smaller one or a multiple of that, even where the two lattices match, so it usually meets the face at many different sites. The work of adhesion is the work to part them, or twice the metal's surface energy if that is less. The contact angle follows from it by the Young–Dupré equation.", "method": "r²SCAN+rVV10 with PAW at 450 eV, in the DFT code. The learned potential PET-MAD searched for the face's reconstruction and the film's placing, and DFT relaxed the lowest that it found, with the ceramic's lower half held and the film's outer layers rigid. There is no dipole correction. Each material's crystal and surface energy, and an insulator's band edges, were calculated once beforehand, and aren't among this design's timed runs.", "check_against_measurements": {"summary": "The work of adhesion was compared with published wetting, mostly read at second hand (Harding 1970, Ogino 1973, Li 1992, Gladkikh 2015, and others). Nearly all is of liquid drops, whose works were divided by 0.78, the median ratio of the liquids' measured tensions to the calculated surface energies. On 46 pairs, changes were 0.73 J/m² off, against 0.84 for predicting none, but changes of substrate alone were no better than predicting none, and Fe, Co and Ni on silica came out about 1 J/m² too low. So the least change is supported only for a change of metal. A single contact angle, fitted to all pairs, does better, at 0.60. Pairs that reacted in the laboratory were left out, though some are allowed here, such as Ti on MgO. The angle was not scored, and the height and the barrier are unchecked. Three pairs that were found later, on Y₂O₃ and BaTiO₃, were missed by 0.4 to 0.6 J/m², and leave those figures nearly as they are. Only 16 of the listed crystals were compared, so the rest are unchecked, as are films of Sb, Bi and compounds.", "properties": {"work of adhesion": {"bar": "missed, with an error in a change of 0.73 J/m² where at most 0.45 was allowed, and 73% of signs right where 80% were needed", "least_change_taken_as_resolved": "0.8 J/m²"}}, "failed": {"a work of adhesion's change between two substrates": "an error in a change of 0.68 J/m², against a bar of 0.45 and 0.60 for predicting no change"}}, "caution": "Some of these results are doubtful; see the notes after them.", "work_of_adhesion_J_per_m2": 0.77, "work_to_part_J_per_m2": 0.77, "work_to_part_before_sides_relax_J_per_m2": 1.25, "work_to_part_by_PET_MAD_J_per_m2": 0.58, "given_back_as_sides_relax_J_per_m2": {"film": 0.21, "ceramic": 0.26}, "contact_angle_degrees": 60, "metal_surface_energy_J_per_m2": 0.52, "ceramic_surface_energy_mean_of_both_faces_J_per_m2": 1.57, "first_layer_above_highest_ceramic_atom_angstrom": 2.35, "first_layer_to_nearest_ceramic_atom": {"In–Y": {"least_angstrom": 3.25, "mean_angstrom": 3.52, "film_atoms": 10, "film_atoms_near_the_least": 7, "near_means_within_angstrom": 0.35}, "In–O": {"least_angstrom": 2.23, "mean_angstrom": 3.25, "film_atoms": 10, "film_atoms_near_the_least": 2, "near_means_within_angstrom": 0.35}, "In–Si": {"least_angstrom": 3.55, "mean_angstrom": 4.46, "film_atoms": 10, "film_atoms_near_the_least": 3, "near_means_within_angstrom": 0.35}}, "in_the_top_angstrom_of_a_cell_of_the_bare_face": "4 O and 1 Y", "area_angstrom2": 96.4, "film_principal_strains": [0.0465, -0.0304], "angle_as_laid_between_film_shortest_in_plane_bond_and_face_shortest_repeat_degrees": 65.1, "k_mesh": [4, 2, 1], "electron_barrier_with_HSE06_edges_eV": 2.61, "ceramic_HSE06_gap_on_its_mesh_eV": 6.59, "barrier_range_over_the_middle_atoms_eV": 0.63, "barrier_definition": "The bulk's HSE06 conduction edge, lined up on the electrostatic potential at the slab's middle atoms, less the slab's r²SCAN+rVV10 Fermi level. The range is the span of those atoms' line-ups. That span is between single sites of a thin, relaxed slab, and isn't the mean's error. In 173 test designs the innermost atoms alone moved the mean by at most about 0.25 eV.", "bulk_HSE06_and_r2SCAN_edges_seconds_on_16_CPUs": 223, "crystals": ["Y₂SiO₅ is indexed in C2/c, with a = 14.403 Å, b = 6.693 Å, c = 10.373 Å, β = 122.2°, as DFT relaxed it. It started from the Crystallography Open Database's entry 1542007, which PET-MAD relaxed first."], "structure_relaxed_by_PET_MAD": {"cell_angstrom": [[-2.82, 6.069, 0.0], [-13.061, -6.069, 0.0], [0.0, 0.0, 29.238]], "elements": ["Y", "Y", "O", "O", "O", "O", "O", "O", "Y", "Y", "O", "O", "O", "O", "Si", "Si", "Si", "Si", "O", "O", "O", "O", "Y", "Y", "O", "O", "O", "O", "O", "O", "Y", "Y", "Y", "Y", "O", "O", "O", "O", "O", "O", "Y", "Y", "O", "O", "O", "O", "Si", "Si", "Si", "Si", "O", "O", "O", "O", "Y", "Y", "O", "O", "O", "O", "O", "O", "Y", "Y", "In", "In", "In", "In", "In", "In", "In", "In", "In", "In", "In", "In", "In", "In", "In", "In", "In", "In", "In", "In", "In", "In", "In", "In", "In", "In", "In", "In", "In", "In", "In", "In", "In", "In", "In", "In", "In", "In", "In", "In"], "positions_angstrom": [[-6.701, -1.059, 5.669], [-14.642, -1.059, 5.669], [-1.006, -0.247, 5.5], [-8.947, -0.247, 5.5], [-8.597, 3.099, 5.752], [-13.717, -2.97, 5.752], [-5.97, 0.931, 6.25], [-11.09, -5.138, 6.25], [-2.025, 1.644, 6.514], [-9.966, 1.644, 6.514], [-5.805, 4.149, 6.462], [-10.925, -1.92, 6.462], [-3.113, 3.674, 6.711], [-8.233, -2.395, 6.711], [-4.363, 4.751, 6.63], [-9.483, -1.318, 6.63], [-5.326, 0.547, 7.696], [-13.267, 0.547, 7.696], [-5.717, -1.07, 7.769], [-13.658, -1.07, 7.769], [-3.75, 0.838, 7.824], [-11.691, 0.838, 7.824], [-7.203, 3.062, 7.683], [-12.323, -3.008, 7.683], [-1.32, -0.473, 8.027], [-9.261, -0.473, 8.027], [-1.316, 2.332, 8.432], [-9.256, 2.332, 8.432], [-6.22, 1.272, 8.832], [-11.341, -4.798, 8.832], [-2.437, 4.365, 9.018], [-7.558, -1.705, 9.018], [-2.328, 0.818, 9.644], [-10.264, 0.823, 9.643], [-6.611, 3.776, 9.717], [-11.761, -2.321, 9.783], [-3.481, 2.847, 10.34], [-8.602, -3.223, 10.308], [-3.293, 5.864, 10.526], [-8.451, -0.249, 10.563], [-5.521, 2.065, 10.871], [-10.622, -4.028, 10.836], [-6.159, -1.807, 10.955], [-14.113, -1.814, 11.01], [-4.197, 0.072, 10.893], [-12.134, 0.064, 10.922], [-4.565, -1.542, 10.923], [-12.519, -1.549, 10.989], [-0.394, 0.407, 12.02], [-8.388, 0.415, 12.041], [-1.746, 1.35, 12.054], [-9.7, 1.411, 12.028], [-6.996, 1.146, 12.339], [-12.092, -4.889, 12.341], [-2.706, 3.345, 12.346], [-7.836, -2.631, 12.303], [-6.551, 4.034, 12.248], [-11.702, -1.981, 12.355], [-4.322, 1.916, 12.932], [-9.469, -4.029, 12.884], [-3.668, 5.289, 13.062], [-8.875, -0.744, 13.085], [-3.212, -0.058, 13.1], [-11.178, 0.067, 13.131], [-16.07, -0.346, 15.616], [-10.033, 2.253, 15.735], [-14.064, 2.331, 14.158], [-16.602, 3.397, 15.421], [-18.789, -1.911, 15.994], [-8.653, 5.08, 15.536], [-12.45, 4.568, 15.92], [-12.583, 0.14, 16.063], [-18.898, 1.412, 16.049], [-6.06, 1.776, 14.298], [-18.109, -0.034, 18.602], [-12.349, 2.105, 18.354], [-16.098, 2.35, 18.253], [-16.573, -2.749, 18.315], [-7.145, 3.411, 18.468], [-10.207, 4.389, 18.26], [-14.104, 4.753, 18.541], [-14.482, -0.432, 18.436], [-8.252, 6.794, 18.271], [-9.083, 0.982, 18.334], [-16.511, -1.158, 21.039], [-11.004, 0.663, 21.039], [-14.462, 1.27, 21.039], [-17.921, 1.877, 21.039], [-5.498, 2.484, 21.039], [-8.956, 3.09, 21.039], [-12.414, 3.697, 21.039], [-15.873, 4.304, 21.039], [-6.908, 5.518, 21.039], [-10.366, 6.125, 21.039], [-16.456, 0.781, 23.738], [-10.949, 2.601, 23.738], [-14.407, 3.208, 23.738], [-15.045, -2.254, 23.738], [-18.504, -1.647, 23.738], [-8.901, 5.029, 23.738], [-12.359, 5.636, 23.738], [-12.997, 0.174, 23.738], [-19.914, 1.388, 23.738], [-7.491, 1.994, 23.738]]}, "structure_relaxed_by_DFT": {"cell_angstrom": [[-2.82, 6.069, 0.0], [-13.061, -6.069, 0.0], [0.0, 0.0, 29.238]], "elements": ["Y", "Y", "O", "O", "O", "O", "O", "O", "Y", "Y", "O", "O", "O", "O", "Si", "Si", "Si", "Si", "O", "O", "O", "O", "Y", "Y", "O", "O", "O", "O", "O", "O", "Y", "Y", "Y", "Y", "O", "O", "O", "O", "O", "O", "Y", "Y", "O", "O", "O", "O", "Si", "Si", "Si", "Si", "O", "O", "O", "O", "Y", "Y", "O", "O", "O", "O", "O", "O", "Y", "Y", "In", "In", "In", "In", "In", "In", "In", "In", "In", "In", "In", "In", "In", "In", "In", "In", "In", "In", "In", "In", "In", "In", "In", "In", "In", "In", "In", "In", "In", "In", "In", "In", "In", "In", "In", "In", "In", "In", "In", "In"], "positions_angstrom": [[-6.701, -1.059, 5.669], [-14.642, -1.059, 5.669], [-1.006, -0.247, 5.5], [-8.947, -0.247, 5.5], [-8.597, 3.099, 5.752], [-13.717, -2.97, 5.752], [-5.97, 0.931, 6.25], [-11.09, -5.138, 6.25], [-2.025, 1.644, 6.514], [-9.966, 1.644, 6.514], [-5.805, 4.149, 6.462], [-10.925, -1.92, 6.462], [-3.113, 3.674, 6.711], [-8.233, -2.395, 6.711], [-4.363, 4.751, 6.63], [-9.483, -1.318, 6.63], [-5.326, 0.547, 7.696], [-13.267, 0.547, 7.696], [-5.717, -1.07, 7.769], [-13.658, -1.07, 7.769], [-3.75, 0.838, 7.824], [-11.691, 0.838, 7.824], [-7.203, 3.062, 7.683], [-12.323, -3.008, 7.683], [-1.32, -0.473, 8.027], [-9.261, -0.473, 8.027], [-1.316, 2.332, 8.432], [-9.256, 2.332, 8.432], [-6.22, 1.272, 8.832], [-11.341, -4.798, 8.832], [-2.437, 4.365, 9.018], [-7.558, -1.705, 9.018], [-2.336, 0.822, 9.65], [-10.279, 0.824, 9.648], [-6.608, 3.777, 9.714], [-11.743, -2.294, 9.744], [-3.474, 2.843, 10.312], [-8.596, -3.224, 10.299], [-3.3, 5.848, 10.503], [-8.451, -0.248, 10.526], [-5.511, 2.07, 10.88], [-10.628, -4.003, 10.86], [-6.158, -1.814, 10.934], [-14.102, -1.82, 10.965], [-4.203, 0.076, 10.875], [-12.146, 0.083, 10.899], [-4.564, -1.535, 10.918], [-12.511, -1.531, 10.953], [-0.392, 0.395, 12.0], [-8.372, 0.398, 12.013], [-1.742, 1.344, 12.019], [-9.691, 1.387, 12.006], [-6.982, 1.126, 12.313], [-12.084, -4.917, 12.322], [-2.69, 3.348, 12.328], [-7.816, -2.66, 12.299], [-6.566, 4.048, 12.253], [-11.682, -1.985, 12.3], [-4.304, 1.925, 12.897], [-9.445, -4.046, 12.878], [-3.67, 5.274, 13.032], [-8.847, -0.774, 13.046], [-3.198, -0.054, 13.118], [-11.158, 0.037, 13.137], [-15.983, -0.152, 15.632], [-10.108, 2.308, 15.756], [-14.018, 2.269, 14.236], [-16.659, 3.345, 15.32], [-18.525, -1.922, 16.023], [-8.472, 5.059, 15.628], [-12.465, 4.64, 15.919], [-12.636, 0.053, 16.029], [-18.988, 1.431, 16.036], [-6.048, 1.767, 14.322], [-18.169, -0.057, 18.508], [-12.506, 2.114, 18.258], [-16.162, 2.334, 18.141], [-16.51, -2.77, 18.336], [-7.317, 3.495, 18.3], [-10.328, 4.396, 18.236], [-14.185, 4.741, 18.436], [-14.553, -0.401, 18.383], [-8.426, 6.928, 18.247], [-9.158, 0.998, 18.289], [-16.472, -1.18, 20.908], [-10.965, 0.64, 20.908], [-14.424, 1.247, 20.908], [-17.882, 1.854, 20.908], [-5.459, 2.461, 20.908], [-8.917, 3.068, 20.908], [-12.375, 3.675, 20.908], [-15.834, 4.282, 20.908], [-6.869, 5.496, 20.908], [-10.327, 6.103, 20.908], [-16.417, 0.758, 23.608], [-10.91, 2.579, 23.608], [-14.368, 3.186, 23.608], [-15.006, -2.276, 23.608], [-18.465, -1.669, 23.608], [-8.862, 5.007, 23.608], [-12.32, 5.614, 23.608], [-12.958, 0.152, 23.608], [-19.875, 1.365, 23.608], [-7.452, 1.972, 23.608]]}, "notes_on_the_results": {"warnings": ["The first layer's atoms have moved sideways against one another by 0.6 Å in rms, so that layer has turned or rearranged under the rest of the film, and the results are for that structure. In PET-MAD this placing takes 0.58 J/m² to part, against a median of 0.58 for all 16.", "The first layer has been pulled out of shape. For 1 of its 10 In, the nearest atom of the film's other layers is 4.30 Å away, against 3.26 Å as it was laid. Parting the film just behind that layer wasn't calculated.", "In every placing that PET-MAD tried, some atom left its layer, so this interface is not abrupt."]}, "run_times": ["search of a film's placings with PET-MAD (104 atoms): 170 s on 16 vCPUs (AMD EPYC).", "r²SCAN+rVV10 relaxation of a slab, 5 runs (40 to 104 atoms): 85 to 328 s each on 16 vCPUs (AMD EPYC).", "r²SCAN+rVV10 levels of a slab (104 atoms): 58 s on 16 vCPUs (AMD EPYC)."]}